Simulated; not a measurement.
{"title": "Diffusion of Co through IrSi, by Si vacancies", "series": ["Co in silicides, on a non-metal's site", "Guests in IrSi, on the Si site"], "method": "Plane-wave PAW DFT in our DFT code, in a neutral periodic cell of the ideal crystal, of fixed size, at 0 K, with no zero-point energy or spin–orbit coupling. The learned potential PET-OMat-S 1.0 proposed starting structures, and gives none of the values. r²SCAN relaxed them with quicker settings: a 2×2×2 k-mesh, a smearing of 0.2 eV, coarser grids, larger cores for a host's late metals, and plane waves that fade out around 390 eV. r²SCAN's energies are single points at those structures, on a 6×6×5 mesh (interpolated from a coarser one) with that cutoff at 570 eV and a search for lower electronic and magnetic states, and are extrapolated from a smearing of 0.1 eV to none. PBEsol, RPBE and optB86b-vdW gave single points on the coarse mesh, with spin only where r²SCAN has moments and with those structures stretched to each one's own lattice, and take r²SCAN's correction for the mesh.", "search": "The potential found 31 forms and tried 92 paths between them. r²SCAN then made 18 relaxations, screened the saddles that could matter by single points, and made 9 climbing-image elastic bands, from bent starts. No saddle's vibrations were calculated. The search allows one vacancy, within 4.9 Å of the guest, and at most one host atom on a wrong site, so it leaves out clusters of vacancies. This is diffusion through the perfect lattice, while in a real film grain boundaries are often much faster.", "definitions": "The migration barrier is the highest saddle of the lowest path found on which the guest can travel without end, over the defect's lowest form. The pair has to travel as a whole, so the vacancy must also get round the guest, or leave it and come back. A binding energy is positive where the two attract. The activation energies are the highest saddle over the lone guest on its site, with and without the cost of making the vacancy, and hold at low temperature while few guests are paired. But where a vacancy costs less than the binding energy, most guests on these sites are paired in equilibrium, so the one with equilibrium vacancies counts from the pair, and equals the migration barrier. Clusters aren't allowed for. A guest that prefers another sort of site has to pay that difference too. A removed host atom goes to a reservoir at either of two limits. Each is where the host meets that pure element (face-centred cubic Ir; diamond-cubic Si) or, if that comes first, where the other element's vacancies cost nothing. Each method has its own limits, which are named as in r²SCAN. These are outer bounds, which ignore antisites, the host's other compounds and any that the guest would form. A relaxation volume is by how much the defect would swell the crystal at a fixed shape (which the bulk modulus also assumes), and directions are on the conventional cell's three axes.", "known_errors": "Against measurements, the main method's activation energies with equilibrium vacancies, taken at a pure element's chemical potential or midway between the two and not at these records' narrower limits, were 51% off on average (2.25 eV, and at worst 101% too high, for Mo in MoSi₂) for 10 cases in TiC, ZrC, NbC, NiAl, MoSi₂, TiSi₂, CoSi₂ and TiN, and 9 were too high. That misses our mark for the values. The other functionals erred alike. The cell's size and the search's limits explain a part. The rest, which wasn't tested, is probably that real samples are off stoichiometry, and diffuse by clusters of defects or along boundaries. So diffusion in a real film may be many decades faster. The barrier wasn't checked apart from the other terms. In tests, a final mesh 1.6 times as dense moved 9 barriers by 0.01 eV on average (0.4% of their size, and 0.03 eV at most), and 21 vacancies' formation energies by 0.03 eV on average (1.4% of their size, and 0.13 eV at most). Cells of twice the size moved 14 barriers by 0.09 eV on average (3.0% of their size, and 0.39 eV at most), and 12 vacancies' formation energies by 0.07 eV on average (2.3% of their size, and 0.29 eV at most). VASP in our DFT code's place moved 7 barriers by 0.01 eV on average (0.3% of their size, and 0.02 eV at most), and 4 vacancies' formation energies by 0.01 eV on average (0.3% of their size, and 0.02 eV at most). The search can miss a lower path or form. Of 53 routes that a test searched again, twice as hard and with other potentials, 4 ended with a saddle or a resting form over 0.1 eV lower, and 2 with one that much higher, by up to 23% of the barrier. Binding energies are less sure in proportion. The denser mesh moved 7 of them by 0.03 eV on average (9% of their size, and 0.06 eV at most), and the larger cells moved 10 by 0.04 eV (10%, and 0.14 eV at most).", "doubts": ["Some of these results are doubtful; see the notes after them."], "host": {"name": "IrSi", "structure": "MnP type", "space_group": "Pnma (62)", "r²SCAN lattice constants, Å": [5.54, 3.259, 6.265], "r²SCAN bulk modulus, GPa": 242, "supercell": "96 sites, at least 11.61 Å from their images", "formation energy, eV per atom": {"r²SCAN": -0.73, "PBEsol": -0.73, "RPBE": -0.66, "optB86b-vdW": -0.65}, "r²SCAN mean Bader charges, e": {"Ir": -1.32, "Si": 1.32}, "r²SCAN chemical potentials, in eV from the pure elements'": {"Ir-rich": {"Ir": 0.0, "Si": -1.46}, "Si-rich": {"Ir": -1.46, "Si": 0.0}}}, "values": {"migration barrier, eV": {"r²SCAN": 0.82, "PBEsol": 0.61, "RPBE": 0.65, "optB86b-vdW": 0.65}, "vacancy's formation energy, eV": {"against pure Si": {"PBEsol": 3.62, "RPBE": 3.24, "optB86b-vdW": 3.47}, "Ir-rich": {"PBEsol": 2.17, "RPBE": 1.91, "optB86b-vdW": 2.17}, "Si-rich": {"PBEsol": 3.62, "RPBE": 3.24, "optB86b-vdW": 3.47}}, "activation energy with equilibrium vacancies, eV": {"Ir-rich": {"PBEsol": 2.61, "RPBE": 2.27, "optB86b-vdW": 2.55}, "Si-rich": {"r²SCAN": 4.03, "PBEsol": 4.06, "RPBE": 3.59, "optB86b-vdW": 3.85}}, "binding energy of the lowest pair, eV": {"r²SCAN": 0.31, "PBEsol": 0.17, "RPBE": 0.29, "optB86b-vdW": 0.26}, "activation energy at a fixed concentration of vacancies, eV": {"r²SCAN": 0.51, "PBEsol": 0.44, "RPBE": 0.36, "optB86b-vdW": 0.38}, "r²SCAN binding energy of a pair 4.87 Å apart, partly with the quicker settings, eV": 0.04, "the path's highest hop that moves the guest": {"in which": "the guest moves 2.34 Å", "its top over the lowest pair, eV": {"r²SCAN": 0.38, "PBEsol": 0.33, "RPBE": 0.34, "optB86b-vdW": 0.39}}, "directions": "That barrier is for travel along [0 1 0] or any equivalent. A vacancy that goes further than 4.9 Å from the guest wasn't tried, and might open more directions at that barrier.", "migration barrier in all three dimensions (an upper bound), eV": {"r²SCAN": 1.68, "PBEsol": 1.7, "RPBE": 1.53, "optB86b-vdW": 1.6}}, "rates": {"about": "Each is log₁₀ of a rate in s⁻¹, as ν exp(−E/kT) with that functional's energy. ν is 7.2 THz, the frequency in a sine-shaped well of the limiting hop's r²SCAN height, length and mass. That leaves out the entropy and the number of equivalent hops, which can add two or more decades, and an error of 0.1 eV is 0.75 decades at 400 °C.", "one pair's passages over the highest saddle": {"100 °C": {"r²SCAN": 1.8, "PBEsol": 4.7, "RPBE": 4.1, "optB86b-vdW": 4.1}, "400 °C": {"r²SCAN": 6.7, "PBEsol": 8.3, "RPBE": 8.0, "optB86b-vdW": 8.0}, "800 °C": {"r²SCAN": 9.0, "PBEsol": 10.0, "RPBE": 9.8, "optB86b-vdW": 9.8}}}, "the lowest form, in r²SCAN": {"form": "The guest is on a site of Si, 0.21 Å from its centre. Empty site: Si (2.5 Å from the guest).", "guest's nearest atoms' distances, Å": {"Ir": [2.47, 2.53, 2.54, 2.6, 2.63, 2.83], "Si": [2.59, 2.99]}, "guest's Bader charge, e": 0.53, "guest's Bader volume, Å³": 11.6, "guest's moment, μB": 2.16, "relaxation volume, Å³": -3.3, "atoms around the guest (x y z from it, Å)": "Ir -0.87 -1.66 1.60; Ir -0.90 1.87 1.45; Ir -0.80 0.17 -2.40; Si -1.83 1.65 -0.79; Ir 1.94 0.11 -1.72; Ir 1.88 -1.59 0.92; Ir 1.90 1.90 0.88; Si 0.10 -2.99 -0.11; Si 0.17 3.36 -0.08; Si -2.50 0.11 2.28"}, "the highest saddle, in r²SCAN": {"on a hop in which": "an atom of Si moves 1.64 Å", "that atom's nearest atoms' distances, Å": {"Co": [2.23], "Ir": [2.35, 2.36, 2.4, 2.43]}, "guest's nearest atoms' distances, Å": {"Si": [2.23], "Ir": [2.52, 2.52, 2.57, 2.59, 2.61, 2.68]}, "guest's Bader charge, e": 0.32, "guest's Bader volume, Å³": 11.3, "guest's moment, μB": 1.88, "relaxation volume, Å³": -1.6, "atoms around the guest (x y z from it, Å)": "Si -2.08 0.67 -0.44; Ir 1.75 0.04 -1.81; Ir -1.10 -1.69 1.52; Ir 1.66 -1.77 0.86; Ir -1.12 1.80 1.49; Ir 1.66 1.83 0.83; Ir -1.03 0.07 -2.47; Si -0.15 -3.05 -0.19; Si -0.12 3.19 -0.19; Si 2.60 0.04 2.18"}, "path": {"about": "Energies here are r²SCAN's with the quicker settings, over form A, which is the lowest with the final ones. These hops can be repeated without end, and each round advances the guest by 1.63 Å along [0 1 0] on average.", "forms": {"A": {"energy, eV": 0.0, "form": "The guest is on a site of Si, 0.21 Å from its centre. Empty site: Si (2.5 Å from the guest)."}, "B": {"energy, eV": 0.56, "form": "The guest is on a site of Si, 0.17 Å from its centre. Empty or shared sites: Si (2.8 Å from the guest), Si (2.8 Å from the guest). An atom of Si lies off the sites, 2.21 Å from the guest."}}, "hops": [{"from": "A", "to": "B", "in which": "an atom of Si moves 1.64 Å", "top, eV": 0.81}, {"from": "B", "to": "A", "in which": "an atom of Si moves 1.64 Å", "top, eV": 0.81}, {"from": "A", "to": "A", "in which": "the guest moves 2.34 Å", "top, eV": 0.4}]}, "notes_on_the_results": {"doubts": ["A host atom's hop limits the path, and atoms can take wrong sites well under its top. Cycles with two host atoms on wrong sites weren't tried, so the barrier is an upper bound."]}, "run_times": ["r²SCAN relaxation of the perfect supercell, in our DFT code (96 atoms): 40 s on 16 vCPUs (AMD EPYC).", "r²SCAN single points at the full cutoff, on the fine mesh with a search for lower electronic states, and on the coarse mesh, in our DFT code, 9 runs (95 to 96 atoms): 30 to 49 s each on one H100.", "single points in PBEsol, RPBE, optB86b-vdW, in our DFT code, 4 runs (95 to 96 atoms): 10 to 128 s each on one H100.", "relaxations of a reference crystal or molecule in each functional, in our DFT code, 8 runs (1 to 8 atoms): 8 to 105 s each on 8 vCPUs (AMD EPYC).", "a search for forms and paths with the learned potential PET-OMat-S 1.0, which only proposes structures (95 atoms): 770 s on 8 vCPUs (AMD EPYC).", "a stretch of the search for the lowest path, which is many r²SCAN relaxations and elastic bands, in our DFT code (95 atoms): 440 s on one H100.", "a search for single sites' forms with the learned potential PET-OMat-S 1.0, which only proposes structures, 2 runs (95 to 96 atoms): 76 to 325 s each on 4 vCPUs (AMD EPYC).", "r²SCAN relaxations of one site, in our DFT code, 2 runs (95 to 96 atoms): 155 to 453 s each on 8 vCPUs (AMD EPYC, AMD EPYC 9755)."]}